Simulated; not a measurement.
{"formula": "HfS", "space_group": "P-6m2", "property": "plasma frequency and Fermi velocity", "method": {"name": "r²SCAN", "program": "The DFT code and BoltzTraP2 26.3.1", "known_error": "In our tests on 28 metals, its plasma frequencies missed the measured ones by 13% in the median and were mostly too high, most of all in the magnets Fe and FeSn, at 1.7 and 2.6 times the measured."}, "notes": ["BoltzTraP2 interpolated the bands from 7317 irreducible k-points. The sums over the Fermi surface are at 300 K, without spin–orbit coupling. The plasma frequency is Drude's, unscreened. All electrons are taken to have one mean free path λ, which isn't calculated. Correlations that make electrons heavier are left out."], "caution": "Some of these results are doubtful; see the notes after them.", "structure": {"cell": {"a": 3.393, "c": 3.435}, "sites": [["Hf", "1a", 0, 0, 0], ["S", "1d", "1/3", "2/3", 0.5]], "relaxed_in": "r²SCAN", "starting_structure": "a calculated one from the Materials Project"}, "values": {"plasma_frequency_eV": 1.02, "rms_fermi_velocity_1e5_m_per_s": 3.44, "resistivity_times_mean_free_path_1e-16_ohm_m2": 202, "lowest_plasma_frequency_eV": 0.93, "highest_plasma_frequency_eV": 1.19, "resistivity_times_mean_free_path_along_best_axis_1e-16_ohm_m2": 180, "resistivity_times_mean_free_path_along_worst_axis_1e-16_ohm_m2": 215}, "ground_state": {"method": "r²SCAN", "program": "dft", "energy_above_hull_meV_per_atom": 0, "magnetic_order": "none"}, "notes_on_the_results": {"notes": ["The plasma frequency is 0.93 eV in the ab plane and 1.19 along c, with a root mean square of 1.02. On their own k-mesh, these sums have 0.058 states per eV and atom at the Fermi level.", "The resistivity times λ is 215 × 10⁻¹⁶ Ω m² in the ab plane and 180 along c, with a harmonic mean of 202.", "In this method it has few carriers, whose number rests on a slight overlap of the bands, so these figures are only rough."]}, "run_times": {"this_property": ["r²SCAN single point with band energies, 8 runs (2 atoms, 12×12×12 k-mesh): from 8 s (bands at 320 k-points) to 24 s (bands at 2,800 k-points) on 4 vCPUs (AMD EPYC), summing to 93 s.", "r²SCAN single point with band energies, 2 runs (2 atoms, 12×12×12 k-mesh): 9 s (bands at 3,658 k-points) and 10 s (bands at 3,659 k-points) on 16 vCPUs (AMD EPYC).", "BoltzTraP2, band interpolation and Boltzmann transport, 4 runs (2 atoms, 3 bands): from 11 s (192 irreducible k-points) to 1.8 min (2,800 irreducible k-points) on 4 vCPUs (AMD EPYC), summing to 2.5 min.", "BoltzTraP2, band interpolation and Boltzmann transport (2 atoms, 3 bands, 7,317 irreducible k-points): 5.4 min on 32 vCPUs (AMD EPYC).", "Together these used 3.2 vCPU-hours."]}}